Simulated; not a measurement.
{"film": "amorphous Ga–Zn oxide (Ga:Zn = 1:5)", "defect": "an added water molecule", "series": "Water molecules in amorphous Ga–Zn oxide (Ga:Zn = 1:5), from site to site", "method": "Plane-wave PAW DFT in our DFT code, at the one k-point (¼, ¼, ¼) and at the film's own fixed lattice. r²SCAN found the structures, with the middle of a smooth cutoff at 330 eV in the searches and then at 540 eV. HSE06, DD-PBE0 and HISS are single points at those structures, at 510 eV. DD-PBE0 has 1/ε∞ = 0.288 of exact exchange, by the film's calculated ε∞, and HISS is a double range-separated hybrid. An even number of electrons was relaxed without spin, and then tested for a lower magnetic state in r²SCAN, but not in the hybrids. \"HSE06, relaxed\" is no single point, but has each structure converged again in HSE06. At each charge DFT relaxed starting structures about the site. Where a first round of those gave a form of the wanted sort, with an even number of electrons, a learned potential proposed more. The lowest form of that sort was taken, which needn't be the lowest in the cell. Where hops were searched, it then settled, step by step, into any lower minimum that it reaches with its charge kept, either over less than 0.2 eV or, if that minimum is no hop away, by a way no higher than its lowest hop. The film wasn't annealed about it. Only the neutral molecule was searched, whole or split into two hydroxyls. For those, each H in turn was also tried on every O within 6 Å of the chosen one, so they needn't be neighbours. The first starts lay within about 3.5 Å of the chosen O, and were followed wherever they relaxed to. No dispersion correction was added, which would lower a molecule's energy in the film. Its turning and rattling are treated as harmonic vibrations, which is crude in a wide void. A formation energy counts from the free molecule at rest. The edges are from a 2×2×2 mesh through Γ. Electrons that spread over more than a quarter of the atoms are the band's, and give no value. Atoms' charges and spins, lengths and harmonic wavenumbers are r²SCAN's, the last with all but the defect's own atoms held. A free energy adds the ideal gases, those atoms' modes and an O₂'s spin states, less the chosen O's three modes for each O of the film that those atoms include or replace, and no other change in the film's vibrations or edges. To see whether the glass itself had relaxed, each of r²SCAN's forms was undone and relaxed, which can miss a gain. A form one hop away wasn't, and may include one. It's the end of a hop that was recorded, and others may end lower. In, Ga and Zn count as bonded to O, F or N within 2.65, 2.35 and 2.5 Å, and to Cl within 0.35 more. Two anions are bonded within 2.1 Å, or 2.3 with Cl. A metal's count of O leaves out an added O₂. Its bond to O is broken or made if it passes that length by 0.15 Å on both sides. Coordinates are in Å from the middle of the defect's anions, or from the O that has most of a lone hole, as are a form's distances to the chosen site and to other forms. The film's change leaves out any atom that is added or taken out, with its bonds.", "film's_making": "The film is modelled by 7 cubic, periodic and stoichiometric cells of 150 atoms, with no surface and no hydrogen of their own. A learned potential cooled each from a melt, at 30 K/ps from 1,900 to 700 K, at no pressure. Most compositions were cooled more slowly, but those like this one then tend to crystallise. 1 more of this film's cells was dropped for beginning to crystallise. r²SCAN relaxed the cells to zero pressure, though a cube keeps a shear stress of about 1 GPa, and aged them: it put a vacancy (neutral, and +2) or a proton at each O, or a hydride beside each metal atom, relaxed, undid that and relaxed again, and kept any form that was over 0.04 eV lower with no O–O or metal–metal bond. A wider search can still find lower ones. A sputtered or ALD film isn't made so, and its structure may differ.", "known_errors": "At 30 sites of ten such defects in three compositions, r²SCAN's search was repeated with up to twice the starts and other random shakes. Of their 55 forms, 51 kept their energy within 0.05 eV. The other four differed by 0.3 to 0.5 eV (20 to 35% of r²SCAN's mean gap), two each way, so a search can miss a lower form. In cells four times as large, relaxed again in r²SCAN at the lower cutoff and with no new search, 55 formation energies moved by 0.13 eV, and 39 levels by 0.12 (root mean squares; both about 9% of that gap). Those of charged added O, of two holes and of two trapped electrons moved by up to 0.5. At the same structures, 16 r²SCAN levels differed in VASP by 0.04 eV, and 47 formation energies by 0.08 (root mean squares; 3 and 6% of that gap).", "lab_check": "No energy or level of this defect in an amorphous film was compared with a measurement, so those and their trends with composition are unchecked. In crystals, the enthalpies of making Zn(OH)₂, GaOOH and In(OH)₃ from their metals' oxides and water vapour were compared with measured ones, at 298 K and with r²SCAN's harmonic modes. HSE06's were 20% off (0.14 eV for each H₂O; a root mean square), within our bar of 0.2 eV, DD-PBE0's 19%, HISS's 18% and r²SCAN's 6%. HSE06's changes between metals were off by 97% of the measured changes (0.2 eV), which misses our bar of 50%, mostly as it binds GaOOH's water too weakly. The other hybrids' were about as far off, and r²SCAN's by 25%.", "cell": {"atoms": "Ga12 Zn60 O78", "side_Å": 12.24, "film's_density_g/cm³": 5.27}, "site": "cell 6, site 84, an O that was chosen beside its cell's widest void, though its defect then led to a lower form of the cell", "cell's_gap_eV": {"r²SCAN": 1.35, "HSE06": 2.55, "DD-PBE0": 3.62, "HISS": 3.44, "HSE06, relaxed": 2.57}, "charges": [{"charge": "0", "starting_structures": "167", "it_is": "two hydroxyls", "its_anions": [{"atom": "O", "its_metals_(and_how_many_O_each_has)": "Zn at 1.94 Å (4 O), Zn at 2.01 Å (4 O), Zn at 2.36 Å (6 O)", "Bader_charge_e": -1.29}, {"atom": "O", "its_metals_(and_how_many_O_each_has)": "Zn at 2.12 Å (4 O), Zn at 2.13 Å (4 O), Zn at 2.14 Å (4 O)", "Bader_charge_e": -1.27}], "hydrogen": [{"nearest_O_Å": 0.99, "next_O_Å": 1.87, "between_those_O_Å": 2.81, "nearest_O's_metals": "Zn at 2.12 Å (4 O), Zn at 2.13 Å (4 O), Zn at 2.14 Å (4 O)", "other_H_Å": 7.265, "Bader_charge_e": 0.61}, {"nearest_O_Å": 0.983, "next_O_Å": 1.71, "between_those_O_Å": 2.69, "nearest_O's_metals": "Zn at 1.94 Å (4 O), Zn at 2.01 Å (4 O), Zn at 2.36 Å (6 O)", "other_H_Å": 7.265, "Bader_charge_e": 0.62}], "from_the_chosen_site_Å": 5.5, "film's_change": {"furthest_move": "Zn by 0.58 Å", "move_over_0.5_Å": "1 Zn"}, "atoms_within_3.5_Å_xyz": "Zn 0.66 -0.95 -0.51; O -1.07 -0.72 0.72; Ga -0.84 0.89 1.66; O 0.62 0.06 -2.07; O 0.66 1.82 1.17; O 2.22 -0.73 0.68; Zn -2.68 -0.35 -0.33; Zn -0.96 1.08 -2.55; Zn 2.55 1.19 0.84; O 0.34 -2.89 -0.63; O -2.02 2.06 0.84; Zn -1.03 -2.76 0.80; Zn 2.32 0.92 -2.30", "its_own_atoms'_wavenumbers_cm⁻¹": [3339, 3287, 1107, 1054, 950, 831, 490, 355, 310, 300, 283, 220], "formation_energy_eV": {"r²SCAN": -1.81, "HSE06": -1.54, "DD-PBE0": -1.59, "HISS": -1.67, "HSE06, relaxed": -1.54}, "to_add_for_a_free_energy_eV": {"against": "0.01 bar of H₂O", "100 °C": 0.84}, "lowest_form_of_the_other_sort": {"it_is": "a whole molecule", "its_anions": [{"atom": "O", "its_metals_(and_how_many_O_each_has)": "Zn at 2.03 Å (4 O)", "Bader_charge_e": -1.27}], "hydrogen": [{"nearest_O_Å": 1.001, "next_O_Å": 1.65, "between_those_O_Å": 2.64, "nearest_O's_metals": "Zn at 2.03 Å (4 O)", "other_H_Å": 1.599, "Bader_charge_e": 0.64}, {"nearest_O_Å": 0.996, "next_O_Å": 1.83, "between_those_O_Å": 2.8, "nearest_O's_metals": "Zn at 2.03 Å (4 O)", "other_H_Å": 1.599, "Bader_charge_e": 0.63}], "from_the_chosen_site_Å": 4.69, "film's_change": {"furthest_move": "O by 1.01 Å", "move_over_0.5_Å": "2 O", "bonds_broken": "1 Ga–O and 2 Zn–O"}, "its_own_atoms'_wavenumbers_cm⁻¹": [3145, 3017, 1618, 1027, 988, 687, 404, 209, 144], "formation_energy_eV": {"r²SCAN": -1.09, "HSE06": -0.78, "DD-PBE0": -0.82, "HISS": -0.94, "HSE06, relaxed": -0.78}, "to_add_for_a_free_energy_eV": {"against": "0.01 bar of H₂O", "100 °C": 0.84}}}], "two_hydroxyls_over_the_whole_molecule_eV": {"r²SCAN": -0.72, "HSE06": -0.76, "DD-PBE0": -0.77, "HISS": -0.74, "HSE06, relaxed": -0.76}, "notes": ["Adding this defect and undoing it lowered the cell by 0.13 eV in r²SCAN, so the search began again from the lower cell, in which the chosen O may have moved, and all values are counted from that."], "note_on_the_runs": "A run of rough relaxations has up to four, with the time of all and the steps of the longest.", "run_times": ["rough r²SCAN relaxations of a search, in our DFT code, 92 runs (150 to 153 atoms): 62 to 2,243 s each on 4 vCPUs (AMD EPYC, Intel Xeon).", "relaxations with a learned potential, and not DFT, 2 runs (153 atoms): 4 to 6 s each on one shared H100.", "r²SCAN relaxation and single point, in our DFT code, 5 runs (150 to 153 atoms): 145 to 641 s each on 8 vCPUs (AMD EPYC, Intel Xeon).", "single points in HSE06, DD-PBE0, HISS, with the search for lower states, in our DFT code, 3 runs (150 to 153 atoms): 34 to 39 s each on one H100.", "HSE06 relaxation and single point, in our DFT code, 3 runs (150 to 153 atoms): 20 to 29 s each on one H100.", "r²SCAN force constants by finite differences, in our DFT code, 3 runs (150 to 153 atoms): 388 to 1,763 s each on 8 vCPUs (AMD EPYC, Intel Xeon).", "the molecule H₂O in each method, with its modes, in our DFT code (3 atoms): 207 s on 8 vCPUs (AMD EPYC 9755).", "single points in r²SCAN, HSE06, DD-PBE0, HISS, with the search for lower states, in our DFT code (150 atoms): 109 s on one H100.", "single points in HSE06, with the search for lower states, in our DFT code (150 atoms): 41 s on one H100."]}